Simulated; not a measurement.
{"formula": "MgTiPd2Sb2", "space_group": "I-42d", "property": "Mössbauer parameters", "of": {"nucleus": "121Sb"}, "method": {"name": "r²SCAN", "program": "dft", "known_error": "In our tests its isomer shifts missed 16 measured ones by 0.5 mm/s on average, and its quadrupole couplings missed 83 measured ones of various elements, three of them Sb's, by 10% in the median."}, "notes": ["The parameters are for atoms at rest. Velocities are for the γ ray of 37.13 keV. The coupling is eQVzz, for the ground level's tabulated quadrupole moment Q of −543 mb (Stone, IAEA, INDC(NDS)-0833, 2021).", "The isomer shift is against InSb, from the density at the nucleus by a straight line that is fitted to the measured shifts of 16 sites. In our tests that line put InSb itself at +0.47 mm/s, and not at zero. How well it ranks similar crystals hasn't been tested.", "Spin–orbit coupling is left out, which can move the gradients at and beside Sb. In our tests it moved some heavy elements' by next to nothing, and Bi's in Bi₂Se₃ by over half."], "caution": "The crystal's structure or ground state is in some doubt; see the notes after the results.", "structure": {"cell": {"a": 6.217, "c": 12.524}, "sites": [["Mg", "4a", 0, 0, 0], ["Ti", "4b", 0, 0, 0.5], ["Pd", "8d", 0.267, 0.25, 0.125], ["Sb", "8c", 0, 0, 0.2459]], "relaxed_in": "r²SCAN", "starting_structure": "a calculated one from the Open Quantum Materials Database"}, "values": {"sites": {"Sb": {"isomer_shift_mm_per_s": 1.92, "quadrupole_coupling_mm_per_s": 1.7, "Vzz_1e21_V_per_m2": -3.88, "asymmetry": 0.57, "Vzz_axis": "at right angles to c"}}}, "ground_state": {"method": "r²SCAN", "program": "dft", "energy_above_hull_meV_per_atom": 0, "magnetic_order": "none"}, "notes_on_the_results": {"notes": ["By Löwdin's projections, Sb's valence shell holds 1.64 s and 4.02 p electrons, of which the p orbital along the axis of Vzz holds 1.34 electrons, and the two across it 1.34 each on average. These counts move charge from anions to cations, so they compare only between sites with like neighbours, and to about 0.03 electron. In our tests an imbalance of under 0.2 electron followed the gradient poorly. In a few test crystals an s electron was worth about −19 mm/s of shift, and a p electron +1.", "The remaining notes are on the crystal's structure and ground state.", "Without spin–orbit coupling, a narrow gap in r²SCAN of a compound of Sb, Te, Hg or Tl can be too wide as well as too narrow."]}, "run_times": {"this_property": ["r²SCAN single point with electric field gradients (12 atoms, 147 k-points): 18 s on 4 vCPUs (AMD EPYC).", "r²SCAN single point (12 atoms, 147 k-points): 27 s on 4 vCPUs (AMD EPYC).", "Together these used 3.0 vCPU-minutes."]}}